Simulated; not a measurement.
{"formula": "BaCa2MoN4", "space_group": "Pbca", "property": "refractive index and optical absorption", "method": {"name": "r²SCAN by independent particles, moved to HSE06's gap, without excitons, local fields, phonons or spin–orbit coupling", "program": "dft", "known_error": "In our tests on 54 crystals with direct gaps over 1.2 eV, it missed the refractive index measured below the gap by 3% on average, while Abbe numbers were about a quarter too high, and absorption near the edge was often only half the measured."}, "notes": ["The onsets share the error of HSE06's gap. In our tests on 150 semiconductors to which it gave 1 to 4 eV, HSE06 missed the measured gap by 0.3 eV on average, and was up to about 1 eV too narrow in ionic ones.", "The remaining notes are on the crystal's structure and ground state.", "The gap in r²SCAN is typically 20 to 30% too narrow, by our tests."], "structure": {"cell": {"a": 9.338, "b": 11.637, "c": 10.198}, "sites": [["Ba", "8c", 0.1813, 0.1217, 0.2384], ["Ca", "8c", 0.0326, 0.1034, 0.6224], ["Ca", "8c", 0.1238, 0.6322, 0.5391], ["Mo", "8c", 0.1985, 0.1114, 0.9023], ["N", "8c", 0.0595, 0.009, 0.8444], ["N", "8c", 0.1115, 0.2314, 0.9944], ["N", "8c", 0.1789, 0.528, 0.01], ["N", "8c", 0.1988, 0.6669, 0.7604]], "relaxed_in": "r²SCAN", "starting_structure": "a guess, made by putting other elements into another crystal's structure, and relaxing or resizing it with learned potentials"}, "values": {"refractive_index_at_long_wavelengths": 2.36, "electronic_permittivity": 5.57, "refractive_index_at_589_nm": 2.49, "refractive_index_at_589_nm_by_polarisation": {"along a": 2.47, "along b": 2.51, "along c": 2.49}, "birefringence_at_long_wavelengths": 0.029, "birefringence_at_589_nm": 0.037, "abbe_number": 13, "onset_of_direct_absorption_at_1_per_μm_eV": 3.44, "onset_above_band_gap_eV": 0.03, "onset_of_direct_absorption_at_10_per_μm_eV": 3.57, "direct_absorption_at_589_nm_per_μm": 0, "efficiency_of_an_ideal_solar_cell_0.5_μm_thick_by_direct_absorption_percent": 1.5}, "ground_state": {"method": "r²SCAN", "program": "dft", "energy_above_hull_meV_per_atom": 0, "magnetic_order": "none"}, "notes_on_the_results": {"notes": ["Every transition is moved up by 0.67 eV, which makes the least direct gap 3.41 eV, as in HSE06. That is also its band gap.", "The transition across r²SCAN's least direct gap, at Γ, is forbidden or nearly so: its Kane energy 2|p|²/m is under 0.01 eV. The first transition at that point whose mean Kane energy is 1 eV or more lies 0.50 eV higher.", "The polarisations' onsets lie close together: their spread, from where one reaches 1 per μm to where all do, is 0.04 eV.", "Up to 10 eV, the mean ε₂, smoothed by 0.1 eV, has peaks of 6.0 at 4.5 eV and 6.8 at 7.2 eV."]}, "run_times": {"this_property": ["HSE06 single point with band energies (64 atoms, 4 k-points, bands at 4 k-points): 44 s on 32 vCPUs (Intel Xeon).", "r²SCAN single point with independent-particle optics (64 atoms, 3×3×3 k-mesh, 636 bands, k·p interpolation between the k-points): 2.3 min on 16 vCPUs (Intel Xeon).", "r²SCAN single point with independent-particle optics (64 atoms, 3×3×3 k-mesh, 1 k-point for the optics, 268 empty bands): 2.7 min on 16 vCPUs (Intel Xeon).", "Together these used 1.7 vCPU-hours."]}}